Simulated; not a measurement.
{"formula": "ScNiSi3", "space_group": "Cmmm", "property": "surface energy and work function", "of": {"face": "(0 0 1)", "terminations": ["ScSi, with NiSi2 at 1.91 Å beneath it as cut", "NiSi2, with ScSi at 1.91 Å beneath it as cut"]}, "method": {"name": "r²SCAN on a slab", "program": "dft", "known_error": "In our r²SCAN tests, work functions were 0.2 eV too low on average and up to 0.7 (37 faces of 16 crystals), and five elements' mean surface energies within 21% of measurement; compounds' are untested."}, "notes": ["The slab has no spin, so any moment that Ni would take up at the face is left out.", "The surface stress is rough: in our test on one face of a metal, it went from 0.8 to 1.9 N/m with the mesh and the thickness.", "The cut breaks 20.3 Sc–Si (2.89 to 3.00 Å), 10.1 Sc–Ni (2.95 Å) and 5.1 Ni–Si (2.22 Å) bonds per nm², for the two new faces together.", "The slab's two sides differ, so its energy and stress are their means, and any pair of numbers is in the order of the terminations.", "The slab is bare and stoichiometric. A learned potential (PET-OMat) chose its cut and starting positions, from which r²SCAN relaxed it, with its middle held. A reconstruction may have been missed, and no other thickness was tried."], "structure": {"cell": {"a": 3.835, "b": 20.594, "c": 3.82}, "sites": [["Sc", "4i", 0, 0.1695, 0], ["Ni", "4j", 0, 0.3877, 0.5], ["Si", "4i", 0, 0.4429, 0], ["Si", "4j", 0, 0.0573, 0.5], ["Si", "4j", 0, 0.2818, 0.5]], "relaxed_in": "r²SCAN", "starting_structure": "a calculated one from the Materials Project", "slab": {"atoms": 30, "thickness_A": 11.5, "surface_cell": {"a": 3.84, "b": 10.47, "gamma": 79.5}}}, "values": {"mean_surface_energy_J_per_m2": 1.82, "work_function_eV": [3.91, 5.22], "mean_tensile_surface_stress_averaged_over_directions_N_per_m": 1.1, "outer_atoms_move_out_from_slab_middle_A": [{"Sc": -0.15, "Si": 0.11}, {"Ni": -0.07, "Si": {"least": -0.04, "greatest": 0.12}}]}, "ground_state": {"method": "r²SCAN", "program": "dft", "energy_above_hull_meV_per_atom": 0, "magnetic_order": "none"}, "run_times": {"this_property": ["The learned potential PET-OMat, first guess at the structure, which DFT may not use (10 atoms): 11 s on 4 vCPUs (Intel Xeon).", "The learned potential PET-OMat, screening and relaxations of candidate slabs, 3 runs (at most 112 atoms): from 49 s (1 face) to 4.8 min (14 faces) on 16 vCPUs (AMD EPYC), summing to 6.4 min.", "r²SCAN relaxation in a fixed cell, 3 runs (cell with vacuum): from 39 s (40 atoms, 49 k-points, 5 steps) to 52 s (30 atoms, 40 k-points, 5 steps) on 16 vCPUs (AMD EPYC), summing to 2.3 min.", "r²SCAN single point, 5 runs: from 22 s (20 atoms, 700 k-points) to 63 s (50 atoms, 50 k-points, cell with vacuum) on 16 vCPUs, summing to 3.6 min.", "r²SCAN single point (10 atoms, 1,300 k-points): 46 s on 4 vCPUs (AMD EPYC 9R45).", "Together these used 3.4 vCPU-hours.", "These runs were for 3 cuts of its faces together."]}}